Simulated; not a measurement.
{"formula": "Ti3Ta3Pt2", "space_group": "R32", "property": "Bader charges", "method": {"name": "r²SCAN, with Bader's analysis of the density", "program": "our DFT code", "known_error": "In our tests on over 100 crystals, our DFT code's and VASP's mean charges of an element differed by 0.01 e in the median, and by about 0.3 e at most, in perchlorates, where our DFT code's match a calculation with all the electrons."}, "notes": ["A Bader charge is not an oxidation state: in a salt it's usually smaller, and in an alloy it also counts how the atoms share the space.", "Our own script averages the atoms' charges, and gives any maximum of the density on a bond between two like atoms of a non-metal or metalloid to those atoms.", "Electrons between the atoms, as in an electride, count as an atom's unless the density has a maximum there.", "The values leave out spin–orbit coupling."], "structure": {"cell": {"a": 7.186, "c": 8.823}, "sites": [["Ti", "9d", 0.2473, 0, 0], ["Ta", "9e", 0.7477, 0, 0.5], ["Pt", "6c", 0, 0, 0.2499]], "relaxed_in": "r²SCAN", "starting_structure": "a calculated one from the Open Quantum Materials Database"}, "values": {"mean_charges_e": {"Ti": 1.19, "Ta": 0.43, "Pt": -2.44}, "mean_basin_volumes_Å3": {"Ti": 10.4, "Ta": 17.0, "Pt": 24.8}}, "ground_state": {"method": "r²SCAN", "program": "our DFT code", "energy_above_hull_meV_per_atom": 0, "magnetic_order": "none"}, "run_times": {"this_property": ["Our DFT code, r²SCAN single point with Bader charges (8 atoms, 686 k-points): 45 s on 4 vCPUs (AMD EPYC)."]}}